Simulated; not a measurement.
{"formula": "Ba2ZrTaS6", "space_group": "R-3m", "property": "Bader charges", "method": {"name": "r²SCAN, with Bader's analysis of the density", "program": "our DFT code", "known_error": "In our tests on over 100 crystals, our DFT code's and VASP's mean charges of an element differed by 0.01 e in the median, and by about 0.3 e at most, in perchlorates, where our DFT code's match a calculation with all the electrons."}, "notes": ["Sites are numbered by element in the order of the structure's list, and are given only where an element's atoms differ by 0.05 e or more.", "A Bader charge is not an oxidation state: in a salt it's usually smaller, and in an alloy it also counts how the atoms share the space.", "Our own script averages the atoms' charges, and gives any maximum of the density on a bond between two like atoms of a non-metal or metalloid to those atoms.", "The values leave out spin–orbit coupling."], "caution": "The crystal's structure or ground state is in some doubt; see the notes after the results.", "structure": {"cell": {"a": 6.985, "c": 34.858}, "sites": [["Ba", "6c", 0, 0, 0.1272], ["Ba", "6c", 0, 0, 0.2929], ["Zr", "6c", 0, 0, 0.4171], ["Ta", "3a", 0, 0, 0], ["Ta", "3b", 0, 0, 0.5], ["S", "18h", 0.1636, 0.8364, 0.0399], ["S", "18h", 0.164, 0.836, 0.2072]], "relaxed_in": "r²SCAN", "starting_structure": "a calculated one from the Alexandria database"}, "values": {"mean_charges_e": {"Ba": 1.58, "Zr": 2.05, "Ta": 2.06, "S": -1.21}, "charges_of_unlike_sites_e": {"Ta1": 2.25, "Ta2": 1.87}, "mean_basin_volumes_Å3": {"Ba": 27.4, "Zr": 12.2, "Ta": 12.0, "S": 27.7}}, "ground_state": {"method": "r²SCAN", "program": "our DFT code", "energy_above_hull_meV_per_atom": 41, "magnetic_order": "none"}, "notes_on_the_results": {"notes": ["The remaining notes are on the crystal's structure and ground state.", "In r²SCAN, a gap as narrow as this crystal's is often half the real one, or less."]}, "run_times": {"this_property": ["Our DFT code, r²SCAN single point with Bader charges (20 atoms, 108 k-points): 50 s on 4 vCPUs (Intel Xeon)."]}}